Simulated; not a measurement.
{"formula": "Sr6Ru3O14", "space_group": "P3", "property": "electronic permittivity and Born charges", "method": {"name": "HSE06 perturbation theory, with the ions held, on the structure from r²SCAN, in its magnetic order and averaged over that order's domains", "program": "dft", "known_error": "In our tests of HSE06 on 15 magnetic insulators, beside four in which it gave no value or didn't finish, the electronic permittivity was typically 6% from the measured one, and no crystal's mean error was much over 10%, except in two compounds of Eu, whose values were 20 and 51% too high, but no tested crystal had a moment on a 4d or 5d metal."}, "notes": ["The indices and the reflectance, at normal incidence, hold well below the gap and above the vibrations, and the polarisability is by Clausius and Mossotti's relation. A single permittivity is a mean over directions, and the single index and the reflectance follow from the mean electronic permittivity. The principal indices are listed lowest first, and the birefringence is their spread.", "Tensors have x along a and y in the plane of a and b, and a Born tensor is that of the atom at its site's listed position, with a row for each direction of the field. An element's sites are numbered in the structure's order.", "The structure's stability wasn't tested in HSE06.", "The remaining notes are on the crystal's structure and ground state.", "r²SCAN can choose the wrong magnetic order, or give one to a crystal that really has none."], "caution": "Some of these results are doubtful; see the notes after them.", "structure": {"cell": {"a": 8.83, "c": 5.289}, "sites": [["Sr", "3d", 0.0058, 0.4467, 0], ["Sr", "3d", 0.2982, 0.2111, 0.4626], ["Ru", "1a", 0, 0, 0.0145], ["Ru", "1b", "1/3", "2/3", 0.5598], ["Ru", "1c", "2/3", "1/3", 0.6524], ["O", "1a", 0, 0, 0.6785], ["O", "1b", "1/3", "2/3", 0.224], ["O", "3d", 0.0636, 0.2077, 0.1753], ["O", "3d", 0.2004, 0.743, 0.7002], ["O", "3d", 0.4549, 0.2598, 0.8645], ["O", "3d", 0.5258, 0.1204, 0.4465]], "relaxed_in": "r²SCAN", "starting_structure": "a calculated one from the Alexandria database"}, "values": {"electronic_permittivity": 3.85, "refractive_index": 1.96, "principal_refractive_indices": [1.952, 1.968, 1.968], "birefringence": 0.016, "reflectance_below_the_gap": 0.106, "electronic_polarisability_Å3_per_formula_unit": 41.5, "electronic_permittivity_tensor": [[3.87, 0, 0], [0, 3.87, 0], [0, 0, 3.81]], "born_charges_e": [{"site": "Sr1", "mean": 2.57, "tensor": [[2.84, 0.43, -0.03], [0.31, 2.08, -0.33], [0.43, 0.17, 2.77]]}, {"site": "Sr2", "mean": 2.5, "tensor": [[3.01, 0.64, 0.4], [0.54, 2.17, 0.49], [0.2, 0.13, 2.33]]}, {"site": "Ru1", "mean": 3.97, "tensor": [[3.77, -0.08, 0], [0.08, 3.77, 0], [0, 0, 4.38]]}, {"site": "Ru2", "mean": 3.87, "tensor": [[3.93, -0.09, 0], [0.09, 3.93, 0], [0, 0, 3.76]]}, {"site": "Ru3", "mean": 4.74, "tensor": [[4.67, 0.06, 0], [-0.06, 4.67, 0], [0, 0, 4.87]]}, {"site": "O1", "mean": -2.1, "tensor": [[-1.41, -0.04, 0], [0.04, -1.41, 0], [0, 0, -3.49]]}, {"site": "O2", "mean": -1.82, "tensor": [[-1.17, -0.02, 0], [0.02, -1.17, 0], [0, 0, -3.11]]}, {"site": "O3", "mean": -2.0, "tensor": [[-1.84, 0.47, 0.11], [0.38, -2.5, -0.63], [0.03, -0.43, -1.67]]}, {"site": "O4", "mean": -1.59, "tensor": [[-2.3, 0.29, 0.58], [0.2, -1.37, -0.24], [0.37, -0.21, -1.1]]}, {"site": "O5", "mean": -2.16, "tensor": [[-2.45, -0.4, 0.65], [-0.21, -1.82, 0.27], [0.84, 0.43, -2.22]]}, {"site": "O6", "mean": -2.2, "tensor": [[-1.67, -0.21, -0.25], [-0.11, -2.69, -1.04], [-0.23, -1.09, -2.25]]}]}, "ground_state": {"method": "r²SCAN", "program": "dft", "energy_above_hull_meV_per_atom": 99, "magnetic_order": "ferrimagnetic", "kind_of_order_is_decided_in_this_method": false}, "notes_on_the_results": {"notes": ["Where the gap without exact exchange is narrow or closed, as it is here, HSE06's electronic permittivity can be far off.", "The remaining notes are on the crystal's structure and ground state.", "The magnetic order is undecided, since the lowest states are too close to rank with confidence.", "A distortion to a lower symmetry strains the crystal by up to 0.4% and shifts atoms by up to 0.08 Å, which is averaged out in the structure that is given.", "Without a U, the gap in r²SCAN of a compound with moments on an open d shell can be several times too narrow.", "The ground state leaves out spin–orbit coupling, which is strong on Ru, and can change or remove the moments, and with them the order and any gap."]}, "run_times": {"this_property": ["HSE06 single point (23 atoms, 36 k-points, spin-polarised): 2.5 min on 16 vCPUs (AMD EPYC).", "HSE06 DFPT permittivity and Born charges with their ground state (23 atoms, 36 k-points, further k-points of its own for the field's response, spin-polarised): 19 min on 32 vCPUs (AMD EPYC).", "Together these used 11 vCPU-hours."]}}